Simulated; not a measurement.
{"formula": "Sc3Mg2Rh", "space_group": "Cmmm", "property": "orbital make-up of the electronic states", "method": {"name": "r²SCAN, with Löwdin's projections of the states", "program": "our DFT code", "known_error": "In our tests on 61 crystals, our DFT code and VASP agreed within 0.05 eV on a centre and 1 point on a share nine times in ten, but another choice of orbitals often changes a share by 10 to 60% of itself, and typically moves a centre by 0.1 eV, or by 0.3 for an early metal's d and 0.7 for a metal's p."}, "notes": ["Our DFT code projects the states on free atoms' orbitals, made orthogonal by Löwdin's method, and our own script averages over energy, so counts and shares are approximate.", "A shell's centre is the mean energy of the middle 80% of its filled states, over all its element's atoms, and its marks are the means around their 10% and 90% points. Its count includes its share of the bonds, so a formally empty shell has one too.", "Energies are from the Fermi level, and states are counted down to −12 eV, or −17 for Sc 3d. A shell may have gaps between its marks, so its centre is a mean and needn't be a level. Weight in a distant band can pull a mark far out, and the centre too.", "Densities of states are of both spins, and are converged to about 5%, except beside narrow peaks and in dips. Those at the Fermi level are averaged over about 0.1 eV, so beside a steep edge they take in its tail.", "The rest of the states lies in shells that aren't named, such as most elements' outer s, or in no orbital, as between the atoms. Most metals' empty p shells aren't projected on, so their neighbours' counts and shares take in part of that weight.", "The d shell of Sc is wide enough to take in part of the neighbours' states, so its weight in the filled states and at the Fermi level can be too high."], "values": {"filled_shells": {"Sc 3d": {"electrons_per_atom": 2.0, "centre_eV": -1.61, "lower_mark_eV": -3.4, "upper_mark_eV": -0.3}, "Rh 4d": {"electrons_per_atom": 8.4, "centre_eV": -2.88, "lower_mark_eV": -3.6, "upper_mark_eV": -2.0}}, "states_at_the_fermi_level_per_eV_per_atom": 0.61, "mean_states_per_eV_per_atom_in_ranges_from_the_fermi_level": {"−1.5 to 0 eV": 0.63, "−0.3 to 0 eV": 0.53, "0 to 0.3 eV": 0.6, "0 to 1.5 eV": 1.14}, "shares_at_the_fermi_level_percent": {"Sc 3d": 62, "Rh 4d": 10, "the rest": 28}, "states_at_the_fermi_level_per_eV_per_atom_of_its_element": {"Sc 3d": 0.76, "Rh 4d": 0.36}}, "structure": {"cell": {"a": 4.749, "b": 14.179, "c": 7.394}, "sites": [["Sc", "4k", 0, 0, 0.2756], ["Sc", "8n", 0, 0.3245, 0.2873], ["Mg", "2b", 0.5, 0, 0], ["Mg", "2c", 0.5, 0, 0.5], ["Mg", "4i", 0, 0.1658, 0], ["Rh", "4j", 0, 0.1594, 0.5]], "relaxed_in": "r²SCAN", "starting_structure": "a calculated one from the Alexandria database"}, "ground_state": {"method": "r²SCAN", "program": "our DFT code", "energy_above_hull_meV_per_atom": 11, "magnetic_order": "none"}, "notes_on_the_results": {"notes": ["Within 1.5 eV of the Fermi level the density of states, per eV and atom and averaged over about 0.1 eV, is highest (1.68) at +1.30 eV. Within 1.5 eV of the Fermi level it is lowest (0.45) at −1.35 eV."]}, "run_times": {"this_property": ["Our DFT code, r²SCAN single point with density of states (12 atoms, 320 k-points, 2,025-point k-mesh for the density of states): 52 s on 16 vCPUs (AMD EPYC)."]}}